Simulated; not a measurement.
{"formula": "KCeGeSe4", "space_group": "P2_1", "property": "a calculation that gave no result", "of": {"calculation": "a core-hole calculation", "settings": {"element": "Se", "functional": "hse06"}}, "method": {"name": "a core-hole calculation in HSE06, for the crystal as relaxed in r²SCAN+rVV10", "program": "dft"}, "notes": ["The remaining notes are on the crystal's structure and ground state.", "r²SCAN leaves the 4f electron of trivalent Ce at the Fermi level, which can make an insulator a metal. A partly filled 4f shell has several states in r²SCAN, and a calculation can end in one that is up to 0.1 eV per atom above the lowest.", "r²SCAN+rVV10 can choose the wrong magnetic order, or give one to a crystal that really has none."], "caution": "The crystal's structure or ground state is in some doubt; see the notes after the results.", "structure": {"cell": {"a": 6.866, "b": 7.031, "c": 8.885, "beta": 107.93}, "sites": [["K", "2a", 0.2461, 0, 0.4381], ["Ce", "2a", 0.2659, 0.0106, 0.9431], ["Ge", "2a", 0.2838, 0.4752, 0.1841], ["Se", "2a", 0.0779, 0.4228, 0.9208], ["Se", "2a", 0.0865, 0.4723, 0.3549], ["Se", "2a", 0.4678, 0.732, 0.7656], ["Se", "2a", 0.4886, 0.75, 0.22]], "relaxed_in": "r²SCAN+rVV10", "starting_structure": "a calculated one from the Materials Project"}, "ground_state": {"method": "r²SCAN+rVV10", "program": "dft", "energy_above_hull_meV_per_atom": 0, "magnetic_order": "ferromagnetic", "kind_of_order_is_decided_in_this_method": false}, "notes_on_the_results": {"notes": ["The electrons did not reach self-consistency.", "The remaining notes are on the crystal's structure and ground state.", "The magnetic order is undecided, since the lowest states are too close to rank with confidence.", "Beside the open 4f shell of trivalent Ce, the gap in r²SCAN+rVV10 usually opens at the 4f levels, and one of this size was typically a third of HSE06's in our tests."]}, "run_times": {"this_calculation": ["HSE06 single point, with its SCF unconverged, 2 runs (14 atoms, 36 k-points, spin-polarised): 3.0 to 4.9 min each on 16 vCPUs (AMD EPYC)."]}}